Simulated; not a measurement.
{"formula": "BiAlO3", "space_group": "R-3", "property": "electric field gradients and quadrupole couplings", "method": {"name": "r²SCAN+rVV10", "program": "dft", "known_error": "In our tests on 74 crystals, 83 quadrupole couplings of various elements lay typically 10% from the measured ones, and within 25% four times in five, though small ones can be far off."}, "notes": ["The gradients are for atoms at rest. Vzz is the tensor's principal value of largest size. A coupling is the size of eQVzz/h, for the isotope's tabulated quadrupole moment Q (Stone, IAEA, INDC(NDS)-0833, 2021, and for Bi arXiv:2503.19488). The gradients are calculated with harder PAW data than usual, which can change the gradients at elements other than Bi by about a tenth.", "Spin–orbit coupling is left out, which can move the gradients at and beside Bi. In our tests it moved some heavy elements' by next to nothing, and Bi's in Bi₂Se₃ by over half.", "The remaining notes are on the crystal's structure and ground state.", "Without spin–orbit coupling, a wide gap in r²SCAN+rVV10 of an oxide of Bi is typically within about 10% of the measured edge of absorption."], "values": {"sites": {"Bi": {"Vzz_1e21_V_per_m2": -55.8, "asymmetry": 0.0, "Vzz_axis": "along c", "isotope": "209Bi", "quadrupole_coupling_size_MHz": 570, "highest_NQR_line_MHz": 94.9}, "Al": {"Vzz_1e21_V_per_m2": 0.41, "asymmetry": 0.0, "isotope": "27Al", "quadrupole_coupling_size_MHz": 1.44, "highest_NQR_line_MHz": 0.433}, "O": {"Vzz_1e21_V_per_m2": 7.96, "asymmetry": 0.42, "isotope": "17O", "quadrupole_coupling_size_MHz": 4.92, "highest_NQR_line_MHz": 1.43}}}, "structure": {"cell": {"a": 4.976, "c": 19.699}, "sites": [["Bi", "6c", 0, 0, 0.1037], ["Al", "6c", 0, 0, 0.3335], ["O", "18f", 0.0002, 0.3655, 0.9472]], "relaxed_in": "r²SCAN+rVV10", "starting_structure": "a calculated one from the Open Quantum Materials Database"}, "ground_state": {"method": "r²SCAN+rVV10", "program": "dft", "energy_above_hull_meV_per_atom": 64, "magnetic_order": "none"}, "notes_on_the_results": {"notes": ["By Löwdin's projections, Bi's p orbital along the axis of Vzz holds 0.80 electrons, and the two across it 0.51 each on average. These counts move charge from anions to cations, so they compare only between sites with like neighbours, and to about 0.03 electron. In our tests such counts followed large changes of a gradient, but not always those of about 10%.", "The remaining notes are on the crystal's structure and ground state.", "Another structure of this formula, a measured one (COD 4002369) in space group R3c, lies 34 meV per atom below the crystal."]}, "run_times": {"this_property": ["r²SCAN+rVV10 single point with electric field gradients (10 atoms, 320 k-points, 800 eV cutoff): 32 s on 4 vCPUs (AMD EPYC).", "r²SCAN+rVV10 single point (10 atoms, 320 k-points): 16 s on 4 vCPUs (AMD EPYC).", "Together these used 3.2 vCPU-minutes."]}}